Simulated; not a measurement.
{"formula": "AgRuSbO6", "space_group": "C2/c", "property": "orbital make-up of the electronic states", "method": {"name": "r²SCAN, with Löwdin's projections of the states", "program": "our DFT code", "known_error": "In our tests on 61 crystals, our DFT code and VASP agreed within 0.05 eV on a centre and 1 point on a share nine times in ten, but another choice of orbitals often changes a share by 10 to 60% of itself, and typically moves a centre by 0.1 eV, or by 0.3 for an early metal's d and 0.7 for a metal's p."}, "notes": ["Our DFT code projects the states on free atoms' orbitals, made orthogonal by Löwdin's method, and our own script averages over energy, so counts and shares are approximate.", "A shell's centre is the mean energy of the middle 80% of its filled states, over all its element's atoms, and its marks are the means around their 10% and 90% points. Its count includes its share of the bonds, so a formally empty shell has one too.", "What a shell has below the lowest energy that is counted, as in the 2s bands of N, O and F, is left out, so its count can be short.", "Energies are from the Fermi level, and states are counted down to −12 eV, or −17 for Sb 5s. A shell may have gaps between its marks, so its centre is a mean and needn't be a level. Weight in a distant band can pull a mark far out, and the centre too.", "Densities of states are of both spins, and are converged to about 5%, except beside narrow peaks and in dips. Those at the Fermi level are averaged over about 0.1 eV, so beside a steep edge they take in its tail.", "The rest of the states lies in shells that aren't named, such as most elements' outer s, or in no orbital, as between the atoms. Most metals' empty p shells aren't projected on, so their neighbours' counts and shares take in part of that weight.", "These states are calculated without spin–orbit coupling, which would split Sb 5p.", "The remaining notes are on the crystal's structure and ground state.", "Without a U, r²SCAN can turn an insulating oxide or halide with moments into a metal.", "The magnetic orders were compared without spin–orbit coupling, which is strong on Ru, and can change which is lowest.", "r²SCAN can give a metal moments that are too large, or that the real one lacks, and can choose the wrong order."], "caution": "The crystal's structure or ground state is in some doubt; see the notes after the results.", "structure": {"cell": {"a": 5.331, "b": 8.862, "c": 9.552, "beta": 96.31}, "sites": [["Ag", "4a", 0, 0, 0], ["Ru", "4e", 0, 0.33, 0.25], ["Sb", "4e", 0, 0.665, 0.25], ["O", "8f", 0.1058, 0.4912, 0.1383], ["O", "8f", 0.1629, 0.1802, 0.1366], ["O", "8f", 0.1711, 0.1855, 0.6368]], "relaxed_in": "r²SCAN", "starting_structure": "a calculated one from the Alexandria database"}, "values": {"filled_shells": {"Ag 4d": {"electrons_per_atom": 9.4, "centre_eV": -2.8, "lower_mark_eV": -4.9, "upper_mark_eV": -1.0}, "Ru 4d": {"electrons_per_atom": 5.5, "centre_eV": -4.35, "lower_mark_eV": -6.7, "upper_mark_eV": -0.7}, "Sb 5s": {"electrons_per_atom": 0.7, "centre_eV": -8.43, "lower_mark_eV": -9.0, "upper_mark_eV": -4.1}, "Sb 5p": {"electrons_per_atom": 1.0, "centre_eV": -5.45, "lower_mark_eV": -6.8, "upper_mark_eV": -2.5}, "O 2p": {"electrons_per_atom": 4.9, "centre_eV": -3.47, "lower_mark_eV": -6.5, "upper_mark_eV": -1.1}}, "states_at_the_fermi_level_per_eV_per_atom": 0.025, "mean_states_per_eV_per_atom_in_ranges_from_the_fermi_level": {"−1.5 to 0 eV": 0.55, "−0.3 to 0 eV": 0.24, "0 to 0.3 eV": 0.034, "0 to 1.5 eV": 0.28}, "shares_at_the_fermi_level_percent": {"O 2p": 53, "Ag 4d": 24, "Ru 4d": 18, "Sb 5p": 1, "the rest": 4}, "states_at_the_fermi_level_per_eV_per_atom_of_its_element": {"Ag 4d": 0.054, "Ru 4d": 0.041, "Sb 5s": 0.001, "Sb 5p": 0.002, "O 2p": 0.02}}, "ground_state": {"method": "r²SCAN", "program": "our DFT code", "energy_above_hull_meV_per_atom": 50, "magnetic_order": "ferrimagnetic", "kind_of_order_is_decided_in_this_method": false}, "notes_on_the_results": {"notes": ["Within 1.5 eV of the Fermi level the density of states, per eV and atom and averaged over about 0.1 eV, is highest (0.74) at −1.30 eV. Within 1.5 eV of the Fermi level it is lowest (0.019) at +0.10 eV.", "The remaining notes are on the crystal's structure and ground state.", "The crystal's relaxation began in space group P-31c with 18 atoms in the primitive cell, and didn't keep that symmetry.", "The magnetic order is undecided, since the lowest states are too close to rank with confidence."]}, "run_times": {"this_property": ["Our DFT code, r²SCAN single point with density of states (18 atoms, 256 k-points, 1,575-point k-mesh for the density of states, spin-polarised): 1.8 min on 16 vCPUs (AMD EPYC)."]}}